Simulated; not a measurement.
{"formula": "Ba2BiZrO6", "space_group": "P-1", "property": "lattice thermal conductivity", "of": {"temperature_K": 300}, "method": {"name": "harmonic phonons by finite displacements in r²SCAN", "program": "Our DFT code for the forces and phonopy 4.13 for the interpolation, with our own scripts for the force constants and sums", "known_error": "In our tests of r²SCAN, 11 of 136 crystals with a measured structure had an imaginary mode, and in 7 crystals whose lowest mode was at 20i to 73i cm⁻¹, VASP's lay within 9 cm⁻¹ of it."}, "notes": ["The electrons are smeared by 0.15 eV, which weakens any anomaly that comes from the Fermi surface.", "In a metal an imaginary mode can depend on the functional: in our test on a compound without moments, one of about 70i cm⁻¹ in r²SCAN was a real 75 in PBEsol.", "The k-points can move a metal's low modes far: in our tests a denser mesh raised one by half in one metal, and made a large imaginary one real in another.", "Wavevectors q are in the reciprocal axes of the conventional cell.", "The vibrations are calculated without spin–orbit coupling, which can shift them with such heavy atoms."], "caution": "Some of these results are doubtful; see the notes after them.", "values": {"conductivity_W_per_m_K": null}, "structure": {"cell": {"a": 6.039, "b": 6.042, "c": 6.06, "alpha": 60.22, "beta": 60.16, "gamma": 89.91}, "sites": [["Ba", "2i", 0.2479, 0.7476, 0.5011], ["Bi", "1a", 0, 0, 0], ["Zr", "1e", 0.5, 0.5, 0], ["O", "2i", 0.2211, 0.2959, 0.999], ["O", "2i", 0.2416, 0.2749, 0.4841], ["O", "2i", 0.3097, 0.7935, 0.9705]], "relaxed_in": "r²SCAN", "starting_structure": "a calculated one from the Alexandria database"}, "ground_state": {"method": "r²SCAN", "program": "our DFT code", "energy_above_hull_meV_per_atom": 56, "magnetic_order": "none"}, "notes_on_the_results": {"notes": ["No conductivity was calculated, since the Boltzmann equation needs every phonon to be real.", "The imaginary modes weren't calculated again with more k-points, although too few can make one where the bands are steep.", "There are imaginary modes at 5 of the 8 wavevectors that were calculated. The lowest calculated mode is 455i cm⁻¹ at q = (0, 1/2, 0). It has 96% of its kinetic energy on O. O moves furthest. So the crystal, as calculated, would distort at 0 K.", "The remaining notes are on the crystal's structure and ground state.", "By the formula's charges, its Bi has a partly filled s shell, so in the real crystal those ions may split into two valences and open a gap. In our tests BaBiO₃, SrBiO₃ and BiO₂ were metals with one Bi site, but had gaps in lower forms with two."]}, "run_times": {"this_property": ["Our DFT code, r²SCAN single point, 151 runs: from 9 s (10 atoms, 384 k-points) to 41 s (20 atoms, 192 k-points) on 16 vCPUs (AMD EPYC), summing to 61 min.", "phonopy, phonon spectrum and thermal properties from given force constants (10 atoms): 2 s on 4 vCPUs (AMD EPYC).", "phonopy, phonon density of states from given force constants (10 atoms): 2 s on 4 vCPUs (AMD EPYC).", "Together these used 16 vCPU-hours."]}}